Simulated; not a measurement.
{"title": "CH₃* + H* → CH₄(g), at two neighbouring top atoms (Ga–CH₃ and Ga–H) on otherwise H-covered GaN(0001), with one In atom in the nearest like top site that isn't bonded to the site", "sort": "recombinative desorption", "process": "epitaxy on GaN from the vapour, or its doping, pretreatment or contamination", "equation": "CH₃* + H* → CH₄(g)", "surface": "H-covered GaN(0001), with one In atom in the nearest like top site that isn't bonded to the site: the face that ends in Ga. Three top atoms in four bear H, except at the reacting site. The site is two neighbouring top atoms (Ga and Ga), of which the first bears CH₃ and the second H. In the equation, * marks a group on the surface.", "series": [{"series": "recombinative desorption, as a guest atom changes (reaction: CH₃* + H* → CH₄(g); crystal: GaN; face: (0001); cover of the other sites: H; at two neighbouring top atoms (Ga–CH₃ and Ga–H), with one top atom in four uncovered)", "what_changes": "a guest atom", "here": "with one In atom in the nearest like top site that isn't bonded to the site"}, {"series": "recombinative desorption, as the reaction changes (crystal: GaN; face: (0001); cover of the other sites: H; site: two neighbouring top atoms; a guest atom: with one In atom in the nearest like top site that isn't bonded to the site)", "what_changes": "the reaction", "here": "CH₃* + H* → CH₄(g), at two neighbouring top atoms (Ga–CH₃ and Ga–H), with one top atom in four uncovered"}], "method": {"slab": "The slab has 8 atomic layers, and was built at the bulk's r²SCAN+rVV10 lattice constants. Its lowest two layers are held, as is the underside's ending of H on three dangling bonds in four and BF₃ on the fourth. The top's reconstruction and cover were chosen, and weren't tested against others. For this record DFT relaxed all but the 45 held atoms of the slab's 129 (Ga₄₇InB₃CH₂₀N₄₈F₉), in a periodic cell of 11.01 by 11.01 Å at 120° (1.05 nm²) that is 27.5 Å high.", "dft": "Plane-wave PAW DFT in our DFT code, with a cutoff of 570 eV (around which the plane waves fade out), a 2×2 mesh of k-points shifted from Γ by 0.5 and 0.5 of a step, Gaussian smearing of 0.02 eV and a dipole correction. Each gas is one molecule in a box, at the same cutoff. Structures were converged on r²SCAN+rVV10's own forces, to 0.03 eV/Å unless a doubt says otherwise, by our optimiser, in which a learned potential only chooses the next point. Each energy is then a single point with a search for lower electronic states, magnetic ones included. The values in HSE06-D3(BJ), rev-vdW-DF2 and RPBE are such single points on r²SCAN+rVV10's structures, and not those methods' own minima or saddles. RPBE has no dispersion term, so can put a state that dispersion binds, as it does a large adsorbed molecule, far too high.", "search": "Paths were searched with the potential PET-MAD (PET-MAD-S 1.6, learned from r²SCAN without spin), with D3(BJ) added. From 1 choice of reacting atoms it relaxed 95 poses with the bonds half made, tried to climb from 1 of them to saddles, and drove the bonds from 10 other starts, and found 10 paths, repeats included. 3 of the lowest paths were then tried in DFT. The record gives one that runs downhill from the gas if there is one, and otherwise the lowest, preferring those without side reactions. Each saddle has a negative curvature in DFT, and was followed down on both sides. A lower path, or another reaction altogether, may exist.", "zero_point_terms": "They are harmonic, from the vibrations of 12 atoms at and around the reacting bonds, with all the others held. Each is for r²SCAN+rVV10's own states, and needn't suit a method whose value is between others."}, "known_errors": ["This sort of step missed our check against measurements. Against 6 measured barriers to the desorption of H₂ from Si, Ge and diamond, and of HCl and HBr from Ge, with zero-point terms added and the lowest of our mechanisms for each, r²SCAN+rVV10 was off by 0.33 eV on average (15% of their mean size), and too high in 4. On the same structures the error was 0.34 eV (15%) in HSE06-D3(BJ), 0.43 eV (19%) in rev-vdW-DF2, 0.49 eV (21%) in RPBE. Of 8 differences over 0.3 eV between those cases, r²SCAN+rVV10 had the right sign in 8, and was off by 0.63 eV (39%) on average. Most of the references rest on desorption peaks with an assumed prefactor, and are uncertain by about 15%. The largest misses, on diamond, are each for one mechanism. ", "In 94 random steps of this kind, a second search with two to four times the tries found a path more than 0.1 eV lower, or one with no barrier, in 6, where barriers averaged 1.0 eV. Six slower ones hadn't ended, and neither search can find a mechanism that wasn't among its routes.", "On our structures, mostly of non-metals, VASP's single points repeated 133 of r²SCAN+rVV10's barriers to 0.008 eV on average (1% of their mean size), and 159 reaction energies to 0.012 eV (1%). A finer k-mesh moved such values by under 0.01 eV on average (under 1%), and by 0.17 eV at most.", "Energies are electronic ones, extrapolated to no smearing, with no zero-point, thermal or entropy terms and no spin–orbit coupling. They hold for this slab and coverage, and the slab's size wasn't varied for this case."], "reacting_bonds": {"site_and_mechanism": "the two groups join and leave", "bonds_to_form": ["C126–H125"], "bonds_to_break": ["Ga6–C126", "Ga3–H125"]}, "outcome": "One saddle was found on the path.", "values": [{"quantity": "barrier", "definition": "The energy of the saddle less that of the surface before the step.", "eV": {"r²SCAN+rVV10": 2.55, "HSE06-D3(BJ)": 2.64, "rev-vdW-DF2": 2.33, "RPBE": 2.37}, "agreement": "The slab's 3 methods with dispersion span 0.31 eV, or 12% of r²SCAN+rVV10's value.", "zero_point_term_to_add_eV": {"r²SCAN+rVV10": -0.08}}, {"quantity": "reverse barrier", "definition": "The energy of the saddle less that of the path's end.", "eV": {"r²SCAN+rVV10": 0.51, "HSE06-D3(BJ)": 0.55, "rev-vdW-DF2": 0.6, "RPBE": 0.71}, "agreement": "The slab's 3 methods with dispersion span 0.09 eV, or 18% of r²SCAN+rVV10's value.", "zero_point_term_to_add_eV": {"r²SCAN+rVV10": -0.11}}, {"quantity": "reaction energy", "definition": "The energy of the products apart less that of the surface before the step. It's negative where the step releases energy. The surface after is the lowest of 2 relaxed forms.", "eV": {"r²SCAN+rVV10": 2.09, "HSE06-D3(BJ)": 2.26, "rev-vdW-DF2": 1.92, "RPBE": 1.41}, "agreement": "The slab's 3 methods with dispersion agree on the sign, and span 0.34 eV, or 16% of r²SCAN+rVV10's value. RPBE, without dispersion, has the same sign as r²SCAN+rVV10.", "zero_point_term_to_add_eV": {"r²SCAN+rVV10": 0.01}}, {"quantity": "reaction energy before anything leaves", "definition": "The energy of the path's end less that of the surface before the step.", "eV": {"r²SCAN+rVV10": 2.04, "HSE06-D3(BJ)": 2.09, "rev-vdW-DF2": 1.73, "RPBE": 1.67}, "agreement": "The slab's 3 methods with dispersion agree on the sign, and span 0.36 eV, or 18% of r²SCAN+rVV10's value. RPBE, without dispersion, has the same sign as r²SCAN+rVV10.", "zero_point_term_to_add_eV": {"r²SCAN+rVV10": 0.03}}, {"quantity": "desorption energy of what leaves", "definition": "The energy of the products apart less that of the path's end. It includes the surface's relaxation afterwards, and no barrier to it was searched for.", "eV": {"r²SCAN+rVV10": 0.06, "HSE06-D3(BJ)": 0.18, "rev-vdW-DF2": 0.19, "RPBE": -0.26}, "agreement": "The slab's 3 methods with dispersion agree on the sign, and span 0.13 eV. RPBE, without dispersion, has the opposite sign to r²SCAN+rVV10.", "zero_point_term_to_add_eV": {"r²SCAN+rVV10": -0.02}}], "rate_constants": {"about": "log₁₀ of rates in s⁻¹ over one saddle at one site, by harmonic transition-state theory. Each takes its method's energies, and r²SCAN+rVV10's quantum vibrations of the atoms that the zero-point terms cover, with those under 50 cm⁻¹ raised to that. The spread is that of the methods with dispersion. It isn't the whole error, since tunnelling, other paths, anharmonic motion and the other atoms' entropy are left out. None is given where a barrier is too low for the theory, or from a molecule that the method binds by under 3kT. They haven't been checked against measurements, and aren't rates of growth or etching.", "tables": [{"of": "From the surface before the step over the saddle.", "rates": [{"celsius": 700, "log10_per_second": {"r²SCAN+rVV10": 0.0, "HSE06-D3(BJ)": -0.5, "rev-vdW-DF2": 1.1, "RPBE": 0.9}, "spread_in_decades": 1.6}, {"celsius": 900, "log10_per_second": {"r²SCAN+rVV10": 2.2, "HSE06-D3(BJ)": 1.8, "rev-vdW-DF2": 3.1, "RPBE": 3.0}, "spread_in_decades": 1.3}, {"celsius": 1100, "log10_per_second": {"r²SCAN+rVV10": 3.8, "HSE06-D3(BJ)": 3.4, "rev-vdW-DF2": 4.6, "RPBE": 4.4}, "spread_in_decades": 1.2}]}]}, "states": {"about": "All of these are r²SCAN+rVV10's, unless a key names another method. An atom's number is its place in the cell, and a bonded neighbour is any atom within about 1.3 times the sum of the covalent radii, which at a saddle can be a mere contact. Energies count from the surface before the step, with any arriving gas far away. An imaginary wavenumber is from DFT's curvature along a direction that the optimiser's model gave, so its size is a lower limit. Stiff vibrations are the harmonic ones above 1300 cm⁻¹, of the atoms around the reacting bonds alone. Atoms' moments are Hirshfeld's. A slab's gap and edges are those of the whole thin slab at its k-points, surface states and underside included, so they aren't the material's own. Those points omit Γ, so they can overstate even the slab's gap, and serve only to compare states. Where a molecule has no bound empty level, its LUMO is a state of its box. The dipole is the whole cell's, and is positive where its positive end is on top.", "in_order": [{"state": "the surface before the step", "is": "a minimum", "energy_eV": 0.0, "lengths_Å": {"C126–H125": 3.28, "Ga6–C126": 1.96, "Ga3–H125": 1.55}, "stiff_vibrations_per_cm": [1445, 1449, 1986, 3032, 3105, 3132], "bonded_neighbours_Å": {"Ga3": "H125 1.55, N17 1.96, N13 1.98, N15 1.98", "Ga6": "N17 1.96, N16 1.97, N20 2.00, C126 1.96", "H125": "Ga3 1.55", "C126": "H129 1.09, H128 1.09, H127 1.09, Ga6 1.96"}, "bader_charges_e": {"Ga3": 1.49, "Ga6": 1.54, "H125": -0.38, "C126": -0.43}, "gap_eV": {"r²SCAN+rVV10": 3.17, "HSE06-D3(BJ)": 4.08}, "band_edges_from_the_vacuum_eV": {"r²SCAN+rVV10": {"highest_filled": -6.91, "lowest_empty": -3.73}, "HSE06-D3(BJ)": {"highest_filled": -7.44, "lowest_empty": -3.37}}, "dipole_e_Å": 0.75}, {"state": "the path's start", "is": "a minimum", "energy_eV": 0.0, "lengths_Å": {"C126–H125": 3.22, "Ga6–C126": 1.96, "Ga3–H125": 1.55}}, {"state": "the saddle", "is": "a saddle", "energy_eV": 2.55, "lengths_Å": {"C126–H125": 1.34, "Ga6–C126": 2.2, "Ga3–H125": 1.97}, "angles_deg": {"Ga6–C126–H125": 70, "Ga3–H125–C126": 169}, "imaginary_wavenumber_per_cm": 1051, "stiff_vibrations_per_cm": [1432, 1454, 1475, 2842, 3071, 3145], "bonded_neighbours_Å": {"Ga3": "H125 1.97, N17 2.08, N13 2.09, N15 2.09", "Ga6": "N17 1.89, N16 1.92, N20 1.95, C126 2.20", "H125": "C126 1.34, Ga3 1.97", "C126": "H128 1.09, H127 1.09, H129 1.11, H125 1.34, Ga6 2.20"}, "bader_charges_e": {"Ga3": 0.85, "Ga6": 1.63, "H125": 0.09, "C126": -0.42}, "gap_eV": {"r²SCAN+rVV10": 1.37, "HSE06-D3(BJ)": 1.94}, "dipole_e_Å": 0.91}, {"state": "the path's end", "is": "a minimum", "energy_eV": 2.04, "lengths_Å": {"C126–H125": 1.1, "Ga6–C126": 2.83, "Ga3–H125": 2.83}, "stiff_vibrations_per_cm": [1315, 1349, 1535, 1544, 2960, 3073, 3113, 3158], "bonded_neighbours_Å": {"Ga3": "N15 2.15, N13 2.15, N17 2.17", "Ga6": "N17 1.85, N16 1.88, N20 1.90", "H125": "C126 1.10", "C126": "H127 1.09, H128 1.09, H129 1.09, H125 1.10"}, "bader_charges_e": {"Ga3": 0.66, "Ga6": 1.62, "H125": 0.01, "C126": -0.07}, "gap_eV": {"r²SCAN+rVV10": 1.11, "HSE06-D3(BJ)": 1.64}, "dipole_e_Å": 0.85}, {"state": "the surface after the step", "is": "a minimum", "bonded_neighbours_Å": {"Ga3": "N17 1.97, N13 1.99, N15 2.00", "Ga6": "N17 1.96, N16 1.97, N20 2.01"}, "bader_charges_e": {"Ga3": 1.12, "Ga6": 1.12}, "moments_muB": {"cell": 0.0, "Ga3": -0.52, "Ga6": 0.51}, "gap_eV": {"r²SCAN+rVV10": 1.34, "HSE06-D3(BJ)": 1.83}, "band_edges_from_the_vacuum_eV": {"r²SCAN+rVV10": {"highest_filled": -5.23, "lowest_empty": -3.89}, "HSE06-D3(BJ)": {"highest_filled": -5.4, "lowest_empty": -3.57}}, "dipole_e_Å": 0.71}, {"state": "the leaving gas", "is": "a molecule of CH₄", "lengths_Å": {"C126–H125": 1.09}, "bonded_neighbours_Å": {"H125": "C126 1.09", "C126": "H128 1.09, H129 1.09, H125 1.09, H127 1.09"}, "bader_charges_e": {"H125": 0.0, "C126": 0.02}, "homo_lumo_gap_eV": {"r²SCAN+rVV10": 9.73, "HSE06-D3(BJ)": 10.18}}]}, "structures": {"about": "Positions in Å of the reacting groups and the atoms that hold them, with the vacuum along +z. The slab is periodic in its plane, so two bonded atoms may be printed a cell apart. The minima and saddles are r²SCAN+rVV10's.", "the path's start": "Ga3 0.92 1.61 16.51; Ga6 3.61 3.19 16.55; N13 1.78 0.00 15.76; N15 -0.91 1.57 15.76; N16 4.51 1.61 15.78; N17 1.81 3.18 15.77; N20 4.60 4.74 15.77; H125 0.89 1.57 18.06; C126 3.65 3.17 18.51; H127 2.92 3.88 18.92; H128 3.37 2.18 18.89; H129 4.63 3.42 18.91", "the saddle": "Ga3 0.98 1.63 16.75; Ga6 3.55 3.17 16.35; N13 1.77 -0.02 15.75; N15 -0.88 1.56 15.80; N16 4.51 1.60 15.79; N17 1.79 3.22 15.69; N20 4.59 4.73 15.80; H125 2.38 2.34 17.93; C126 3.41 2.96 18.53; H127 2.73 3.51 19.19; H128 3.82 2.09 19.04; H129 4.28 3.65 18.42", "the path's end": "Ga3 0.91 1.59 16.90; Ga6 3.59 3.19 16.14; N13 1.78 -0.03 15.76; N15 -0.92 1.55 15.77; N16 4.52 1.59 15.80; N17 1.79 3.22 15.76; N20 4.62 4.76 15.78; H125 2.81 3.00 18.46; C126 3.64 3.52 18.95; H127 3.36 4.56 19.12; H128 3.79 3.01 19.90; H129 4.59 3.48 18.43"}, "run_times": ["relaxations with the learned potential PET-MAD and D3(BJ) (129 atoms): 41 s on 8 vCPUs (AMD EPYC).", "search for the step's paths with the learned potential PET-MAD and D3(BJ) (129 atoms): 1,533 s on 16 vCPUs (AMD EPYC).", "r²SCAN+rVV10 relaxation in our DFT code, with the learned potential PET-MAD choosing the steps, 4 runs (124 to 129 atoms): 84 to 548 s each on 16 vCPUs (AMD EPYC, Intel Xeon).", "r²SCAN+rVV10 single point in our DFT code, with a search for lower electronic states, 8 runs (124 to 129 atoms): 196 to 721 s each on 16 vCPUs (AMD EPYC, Intel Xeon).", "r²SCAN+rVV10 search for saddles and their ends in our DFT code, with the learned potential PET-MAD choosing the steps (129 atoms): 4,135 s on 16 vCPUs (AMD EPYC).", "r²SCAN+rVV10 relaxation of a molecule in our DFT code, with the learned potential PET-MAD choosing the steps (5 atoms): 15 s on 8 vCPUs (AMD EPYC).", "r²SCAN+rVV10 single point of a molecule in our DFT code, with a search for lower electronic states (5 atoms): 41 s on 8 vCPUs (Intel Xeon).", "rev-vdW-DF2 single point of a molecule in our DFT code, with a search for lower electronic states (5 atoms): 18 s on 8 vCPUs (AMD EPYC).", "RPBE single point of a molecule in our DFT code, with a search for lower electronic states (5 atoms): 16 s on 8 vCPUs (AMD EPYC).", "HSE06-D3(BJ) single point of a molecule in our DFT code, with a search for lower electronic states (5 atoms): 28 s on 8 vCPUs (AMD EPYC).", "rev-vdW-DF2 single point in our DFT code, with a search for lower electronic states (129 atoms): 97 s on 16 vCPUs (AMD EPYC).", "RPBE single point in our DFT code, with a search for lower electronic states (129 atoms): 147 s on 16 vCPUs (AMD EPYC).", "HSE06-D3(BJ) single point in our DFT code, with a search for lower electronic states (129 atoms): 1,437 s on 16 vCPUs (Intel Xeon).", "rev-vdW-DF2 single points on 3 structures in our DFT code, with a search for lower electronic states (129 atoms): 1,466 s on 16 vCPUs (Intel Xeon).", "RPBE single points on 3 structures in our DFT code, with a search for lower electronic states (129 atoms): 1,540 s on 16 vCPUs (Intel Xeon).", "HSE06-D3(BJ) single points on 3 structures in our DFT code, with a search for lower electronic states (129 atoms): 83 s on one H100.", "r²SCAN+rVV10 force constants by finite differences in our DFT code, 4 runs (124 to 129 atoms): 1,701 to 3,606 s each on 16 vCPUs (AMD EPYC, Intel Xeon).", "r²SCAN+rVV10 force constants by finite differences in our DFT code (5 atoms): 111 s on 8 vCPUs (AMD EPYC)."]}